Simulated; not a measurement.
{"formula": "KNaHfS3", "space_group": "C2/m", "property": "effective masses", "method": {"name": "r²SCAN without spin–orbit coupling or phonons, as the bare bands' conductivity masses, averaged over each edge's carriers at 300 K", "program": "The DFT code and BoltzTraP2 26.3.1", "known_error": "In our tests against HSE06 with spin–orbit coupling, r²SCAN's mean masses were 8% off for the electrons of 12 semiconductors and 13% off for the holes of nine, which were mostly too light."}, "notes": ["A carrier's mass is the harmonic mean over directions.", "The distance to the next band is the least at one k-point, among the states within 0.1 eV of the edge.", "Coordinates of k are in the reciprocal axes of the conventional cell.", "The remaining notes are on the crystal's structure and ground state.", "The gap in r²SCAN is typically 20 to 30% too narrow, by our tests."], "structure": {"cell": {"a": 6.768, "b": 11.555, "c": 7.348, "beta": 106.55}, "sites": [["K", "4g", 0, 0.3451, 0], ["Na", "2a", 0, 0, 0], ["Na", "2d", 0, 0.5, 0.5], ["Hf", "4h", 0, 0.1685, 0.5], ["S", "4i", 0.1884, 0, 0.7077], ["S", "8j", 0.2471, 0.32, 0.7014]], "relaxed_in": "r²SCAN", "starting_structure": "a calculated one from the Open Quantum Materials Database"}, "values": {"electron_mass_mₑ": 0.99, "electron_masses_by_direction_mₑ": {"at 5° from the normal to the bc plane": 0.64, "at 5° from c": 1.1, "along b": 1.8}, "electron_density_of_states_mass_mₑ": 1.8, "effective_density_of_conduction_states_at_300_K_per_cm3": 6.1e+19, "conduction_bottom_at": "near k = (0.54, 0, −0.33)", "distance_to_the_next_conduction_band_eV": 0.18, "hole_mass_mₑ": 1.1, "hole_masses_by_direction_mₑ": {"along b": 0.63, "along a": 0.98, "normal to the ab plane": 10}, "hole_density_of_states_mass_mₑ": 2.1, "effective_density_of_valence_states_at_300_K_per_cm3": 7.9e+19, "valence_top_at": "Γ", "distance_to_the_next_valence_band_eV": 0.0}, "ground_state": {"method": "r²SCAN", "program": "dft", "energy_above_hull_meV_per_atom": 10, "magnetic_order": "none"}, "run_times": {"this_property": ["r²SCAN single point with band energies, 6 runs (12 atoms, 32 k-points): from 11 s (bands at 164 k-points) to 19 s (bands at 320 k-points) on 16 vCPUs (Intel Xeon), summing to 89 s.", "r²SCAN single point with band energies (12 atoms, 32 k-points, bands at 1 k-point): 13 s on 4 vCPUs (Intel Xeon).", "BoltzTraP2, band interpolation and Boltzmann transport (12 atoms, 5 bands, 726 irreducible k-points): 26 s on 4 vCPUs (AMD EPYC).", "Together these used 26 vCPU-minutes."]}}